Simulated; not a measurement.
{"formula": "Rb3Tl3CuCl8", "space_group": "C2/m", "property": "electric field gradients and quadrupole couplings", "method": {"name": "r²SCAN+U+rVV10 (U = 3 eV on Cu)", "program": "dft", "known_error": "In our tests on 74 crystals, none a known magnet or with a U, 83 quadrupole couplings lay typically 10% from the measured ones, but small ones can be far off, and in four salts with nearly degenerate d orbitals Fe's Mössbauer splittings were mostly 1.6 to 3 times too large."}, "notes": ["The gradients are for atoms at rest. Vzz is the tensor's principal value of largest size. A coupling is the size of eQVzz/h, for the isotope's tabulated quadrupole moment Q (Stone, IAEA, INDC(NDS)-0833, 2021). A site's number counts its element's sites in the structure's order.", "Spin–orbit coupling is left out, which can move the gradients at and beside Tl. In our tests it moved some heavy elements' by next to nothing, and Bi's in Bi₂Se₃ by over half.", "We haven't compared a gradient at Tl1 and Tl2 with measurement, so the known error doesn't cover it.", "The gradients are those of the magnetic state, whose order, uneven filling of the orbitals or slight distortion can give a site a gradient or an asymmetry that the structure's symmetry forbids. Where it makes a site's atoms differ, the largest is given. An NQR line leaves out the hyperfine field of that order, which would split it.", "The remaining notes are on the crystal's structure and ground state.", "In our tests on five chlorides and bromides, the gap in r²SCAN with a U was up to 1.5 eV too narrow.", "r²SCAN+U+rVV10 can choose the wrong magnetic order, or give one to a crystal that really has none.", "Where Cu is beyond divalent, the gap and the moments can be false: r²SCAN with a U gave both to LaCuO₃, whose films are paramagnetic metals (Wang et al., arXiv:2504.07369, 2025)."], "caution": "Some of these results are doubtful; see the notes after them.", "structure": {"cell": {"a": 15.315, "b": 9.006, "c": 8.906, "beta": 124.49}, "sites": [["Rb", "2a", 0, 0, 0], ["Rb", "4f", 0.25, 0.25, 0.5], ["Tl", "2d", 0, 0.5, 0.5], ["Tl", "4e", 0.25, 0.25, 0], ["Cu", "2b", 0, 0.5, 0], ["Cl", "4i", 0.2509, 0, 0.248], ["Cl", "4i", 0.3178, 0, 0.8195], ["Cl", "8j", 0.002, 0.2963, 0.7948]], "relaxed_in": "r²SCAN+U+rVV10 (U = 3 eV on Cu)", "starting_structure": "a calculated one from the Alexandria database"}, "values": {"sites": {"Rb1": {"Vzz_1e21_V_per_m2": 4.02, "asymmetry": 0.71, "isotope": "87Rb", "quadrupole_coupling_size_MHz": 13.0, "highest_NQR_line_MHz": 7.0}, "Rb2": {"Vzz_1e21_V_per_m2": 5.25, "asymmetry": 0.51, "isotope": "87Rb", "quadrupole_coupling_size_MHz": 16.9, "highest_NQR_line_MHz": 8.83}, "Tl1": {"Vzz_1e21_V_per_m2": 6.81, "asymmetry": 0.93}, "Tl2": {"Vzz_1e21_V_per_m2": 10.7, "asymmetry": 0.48}, "Cu": {"Vzz_1e21_V_per_m2": 21.3, "asymmetry": 0.04, "Vzz_axis": "towards a neighbouring Cl", "isotope": "63Cu", "quadrupole_coupling_size_MHz": 113, "highest_NQR_line_MHz": 56.6}, "Cl1": {"Vzz_1e21_V_per_m2": -0.53, "asymmetry": 0.33, "isotope": "35Cl", "quadrupole_coupling_size_MHz": 1.04, "highest_NQR_line_MHz": 0.532}, "Cl2": {"Vzz_1e21_V_per_m2": 12.2, "asymmetry": 0.01, "isotope": "35Cl", "quadrupole_coupling_size_MHz": 24.0, "highest_NQR_line_MHz": 12.0}, "Cl3": {"Vzz_1e21_V_per_m2": 5.24, "asymmetry": 0.05, "isotope": "35Cl", "quadrupole_coupling_size_MHz": 10.3, "highest_NQR_line_MHz": 5.18}}}, "ground_state": {"method": "r²SCAN+U+rVV10", "program": "dft", "energy_above_hull_meV_per_atom": 84, "magnetic_order": "ferromagnetic", "kind_of_order_is_decided_in_this_method": false}, "notes_on_the_results": {"notes": ["By Löwdin's projections, Cu's d orbitals hold 9.36 electrons, and dxy + dx²−y² − (dxz + dyz)/2 − dz² is +0.62, with z along the axis of Vzz. These counts move charge from anions to cations, so they compare only between sites with like neighbours, and to about 0.03 electron. A positive imbalance makes Vzz more positive, but uneven p orbitals, which aren't counted, often outweigh it.", "Where the asymmetry is near 1, Vzz's sign and axis say little.", "The remaining notes are on the crystal's structure and ground state.", "The magnetic order is undecided, since the lowest states are too close to rank with confidence. The spins lie 8.9 Å or more apart and hardly couple, so they would be paramagnetic at all but the lowest temperatures.", "The gap depends on the order: in r²SCAN+U+rVV10 and on the same k-points, another state, with opposed spins and no net moment, has a gap that is 0.07 eV wider.", "The electrons with a U may settle in several states, and this is the lowest that a search found in this cell."]}, "run_times": {"this_property": ["r²SCAN+U+rVV10 single point with electric field gradients (15 atoms, 72 k-points, spin-polarised): 39 s on 16 vCPUs (Intel Xeon).", "r²SCAN+U+rVV10 single point (15 atoms, 72 k-points, spin-polarised): 46 s on 16 vCPUs (Intel Xeon).", "Together these used 23 vCPU-minutes."]}}